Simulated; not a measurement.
{"material": "amorphous Ti₅₁Al₂₅La₂₄ oxide", "family": "amorphous high-κ oxides", "design": {"base": "Ti", "second": "Al", "second_percent": 25, "third": "La", "third_percent": 24, "fourth": null, "fourth_percent": 0, "nitrogen": 0}, "nominal_atomic_percent": {"Al": 9.07, "La": 8.71, "O": 63.7, "Ti": 18.51}, "method": "One cell of this glass, which learned potentials quenched from the melt and DFT then relaxed. One cell's values scatter about the glass's. Springs kept the hot anions from pairing. So fast a quench leaves more disorder than a real glass has, and the composition may really crystallise or unmix. VASP then calculated the cells in r²SCAN+rVV10 at one k-point, without spin. A cell counts as relaxed if no force is over 0.15 eV/Å. A learned potential proposes how the ions follow a strain or a field, and directions in which it slides are pinned. That can leave one cell's modulus a fifth too high. The moduli are Voigt's averages, an upper bound. Neighbours are counted within 1.32 times the cation's usual distance to its three nearest anions, and their means are over the cations. The mean bond length averages each kind of bond's median. The formation energy is from the elements' crystals and molecules, whose runs had their own cutoff and k-meshes, with no correction. The electrons' responses are plain r²SCAN's. The spectrum is of independent electrons on a finer mesh, with the empty bands raised by HSE06's shift. Tauc's line is fitted where α is 30,000 to 200,000 per cm, and no gap is given where it ends well below the cells' lowest transitions. The index is at 633 nm, from ε∞ in a finite field, with that spectrum's dispersion.", "check_against_measurements": {"summary": "Against measurements on dense films and bulk glasses of oxides and oxynitrides, this method's mean error, and its root-mean-square error in a change, were: density 1% low and 5% (45 cases); Young's modulus 18% low and 21% (29 cases); index 1% high and 3% (34 cases); dielectric constant κ 3% low and 37% (76 cases); Tauc gap 13% low and 23% (31 cases, and 1 with no value). Over amorphous materials of all sorts, they were 1% high and 2% for 50 bond lengths, and 1% high and 13% for 53 coordination numbers. No formation energy or thermal conductivity was compared.", "properties": {"density": {"bar": "met", "least_change_taken_as_resolved": "12%"}, "Young's modulus": {"bar": "missed, with an error in a change of 21% (23% among films), against a bar of 11% and 64% for predicting no change", "least_change_taken_as_resolved": "26%"}, "refractive index": {"bar": "missed, with an error in a change of 4.1% among films, against a bar of 3.5% and 19% for predicting no change", "least_change_taken_as_resolved": "7%"}, "dielectric constant κ": {"bar": "missed, with an error in a change of 37% (45% among films), against a bar of 15% and 90% for predicting no change", "least_change_taken_as_resolved": "57%"}, "Tauc gap": {"bar": "missed, with an error in a change of 23%, against a bar of 9% and 39% for predicting no change", "least_change_taken_as_resolved": "26%"}, "mean bond length": {"bar": "missed, with an error in a change of 2.7% among films, against a bar of 2% and 22% for predicting no change", "least_change_taken_as_resolved": "4%"}, "mean coordination number": {"bar": "missed, with an error in a change of 13% (15% among films), against a bar of 10% and 69% for predicting no change", "least_change_taken_as_resolved": "17%"}}}, "atoms_in_the_cell": {"Al": 10, "La": 8, "O": 65, "Ti": 19}, "density_g_per_cm3": 4.381, "youngs_modulus_gpa": 117.423, "mean_coordination": 5.649, "mean_bond_length_angstrom": 2.08, "formation_energy_ev_per_atom": -3.425, "static_dielectric_constant": 18.596, "refractive_index": 2.114, "tauc_gap_ev": 4.343, "bulk_modulus_gpa": 100.032, "shear_modulus_gpa": 45.012, "electronic_dielectric_constant": 4.279, "hse06_gap_between_levels_at_gamma_ev": 4.247, "failures": [], "structure_from_the_learned_potential": {"cubic_cell_side_angstrom": 10.831, "positions_angstrom": {"Al": [[4.081, 2.334, 5.467], [10.742, 3.835, 1.795], [6.789, 7.025, 0.721], [2.097, 1.724, 3.083], [1.077, 1.343, 6.963], [10.728, 2.234, 9.621], [4.301, 8.55, 0.32], [5.175, 4.425, 1.497], [10.048, 7.017, 1.311], [5.252, 4.74, 4.618]], "La": [[5.743, 7.926, 7.618], [9.05, 6.989, 9.067], [8.151, 9.83, 1.546], [2.216, 4.314, 7.16], [3.33, 9.751, 4.94], [2.487, 6.103, 3.324], [4.937, 1.132, 1.399], [0.38, 7.415, 6.09]], "O": [[4.828, 1.151, 9.515], [5.943, 6.259, 5.211], [2.684, 3.014, 9.301], [7.356, 5.51, 7.677], [6.515, 10.058, 8.661], [9.94, 8.069, 2.699], [8.756, 2.022, 4.503], [10.685, 8.38, 8.173], [10.018, 5.625, 7.228], [5.9, 8.522, 0.989], [3.81, 8.104, 9.446], [9.509, 0.365, 7.979], [4.854, 10.358, 3.269], [6.185, 3.253, 4.472], [1.657, 4.622, 1.69], [7.066, 6.651, 2.667], [4.608, 5.055, 3.004], [3.646, 10.159, 0.477], [0.552, 2.687, 3.123], [7.181, 0.631, 0.174], [4.691, 2.463, 7.412], [1.347, 0.285, 3.904], [2.189, 5.561, 9.701], [8.981, 2.1, 9.896], [8.353, 4.554, 4.272], [9.115, 9.76, 10.006], [5.658, 8.939, 5.463], [8.039, 8.295, 7.091], [4.0, 3.516, 0.535], [1.495, 5.583, 5.337], [0.258, 7.014, 10.793], [2.34, 1.35, 1.384], [8.304, 4.814, 10.352], [5.767, 5.631, 0.426], [6.488, 3.24, 1.708], [9.782, 0.03, 2.903], [6.729, 7.07, 9.6], [4.155, 7.776, 3.656], [8.508, 7.456, 0.617], [4.778, 4.902, 8.632], [10.049, 5.515, 2.254], [3.928, 4.151, 5.557], [1.544, 8.333, 4.113], [5.141, 0.8, 5.647], [3.665, 2.041, 3.699], [6.335, 3.308, 9.905], [10.552, 1.184, 5.845], [0.553, 0.636, 10.111], [2.613, 8.056, 6.933], [10.106, 9.312, 5.112], [8.891, 6.894, 5.08], [0.491, 2.613, 8.023], [0.39, 3.367, 0.06], [8.688, 3.282, 6.716], [9.012, 3.103, 1.822], [0.998, 9.622, 1.617], [7.361, 9.075, 3.772], [3.029, 7.404, 0.992], [7.795, 10.798, 5.692], [1.587, 9.177, 9.826], [6.941, 0.995, 3.02], [1.416, 10.565, 7.617], [4.167, 10.094, 7.483], [7.217, 1.412, 7.814], [2.421, 2.051, 6.139]], "Ti": [[10.37, 1.343, 4.0], [8.701, 1.471, 6.537], [7.886, 0.298, 9.316], [5.859, 7.663, 4.022], [5.441, 0.679, 7.801], [6.244, 10.733, 4.368], [0.276, 9.41, 3.338], [8.64, 6.115, 3.48], [7.522, 2.849, 3.342], [7.97, 3.19, 0.165], [2.225, 4.062, 10.814], [10.657, 10.022, 8.912], [2.726, 9.271, 8.21], [4.534, 2.962, 9.182], [2.022, 7.284, 10.367], [8.556, 5.036, 6.37], [1.835, 10.658, 0.466], [6.393, 5.141, 9.367], [8.365, 9.016, 5.479]]}}, "structure_relaxed_by_dft": {"cubic_cell_side_angstrom": 10.808, "positions_angstrom": {"Al": [[4.078, 2.333, 5.45], [10.726, 3.83, 1.788], [6.774, 7.01, 0.718], [2.097, 1.727, 3.078], [1.074, 1.32, 6.935], [10.712, 2.233, 9.593], [4.295, 8.53, 0.335], [5.162, 4.418, 1.5], [10.035, 7.005, 1.317], [5.243, 4.726, 4.623]], "La": [[5.724, 7.878, 7.601], [9.041, 6.953, 9.057], [8.13, 9.803, 1.538], [2.162, 4.298, 7.126], [3.311, 9.738, 4.94], [2.477, 6.081, 3.335], [4.919, 1.13, 1.393], [0.37, 7.406, 6.072]], "O": [[4.82, 1.149, 9.484], [5.929, 6.246, 5.222], [2.677, 3.004, 9.271], [7.339, 5.51, 7.669], [6.505, 10.032, 8.62], [9.917, 8.06, 2.698], [8.726, 2.024, 4.512], [10.689, 8.344, 8.167], [10.004, 5.61, 7.208], [5.895, 8.512, 1.005], [3.813, 8.086, 9.435], [9.483, 0.346, 7.952], [4.835, 10.34, 3.247], [6.174, 3.241, 4.484], [1.659, 4.622, 1.677], [7.04, 6.629, 2.666], [4.607, 5.052, 3.008], [3.642, 10.14, 0.468], [0.56, 2.694, 3.115], [7.164, 0.642, 0.168], [4.69, 2.457, 7.379], [1.352, 0.286, 3.894], [2.184, 5.546, 9.667], [8.97, 2.092, 9.864], [8.33, 4.544, 4.275], [9.102, 9.734, 9.995], [5.636, 8.927, 5.45], [8.037, 8.275, 7.078], [3.992, 3.506, 0.539], [1.452, 5.558, 5.307], [0.264, 7.011, 10.776], [2.326, 1.359, 1.374], [8.298, 4.801, 10.352], [5.746, 5.623, 0.426], [6.484, 3.254, 1.71], [9.752, 0.045, 2.896], [6.719, 7.057, 9.597], [4.136, 7.765, 3.655], [8.492, 7.429, 0.63], [4.765, 4.901, 8.607], [10.036, 5.5, 2.255], [3.907, 4.153, 5.551], [1.541, 8.31, 4.1], [5.127, 0.797, 5.632], [3.67, 2.056, 3.678], [6.319, 3.302, 9.885], [10.523, 1.174, 5.825], [0.565, 0.641, 10.07], [2.623, 8.006, 6.91], [10.087, 9.311, 5.103], [8.857, 6.893, 5.065], [0.485, 2.598, 7.988], [0.387, 3.37, 0.054], [8.686, 3.279, 6.718], [9.002, 3.084, 1.828], [0.991, 9.61, 1.606], [7.333, 9.064, 3.764], [3.028, 7.382, 1.0], [7.77, 10.777, 5.677], [1.584, 9.157, 9.805], [6.926, 0.999, 3.006], [1.412, 10.525, 7.582], [4.15, 10.064, 7.463], [7.199, 1.425, 7.802], [2.418, 2.021, 6.107]], "Ti": [[10.335, 1.36, 3.985], [8.677, 1.463, 6.524], [7.872, 0.296, 9.29], [5.838, 7.645, 4.024], [5.427, 0.67, 7.774], [6.224, 10.712, 4.349], [0.28, 9.403, 3.332], [8.617, 6.101, 3.472], [7.504, 2.835, 3.332], [7.956, 3.171, 0.164], [2.229, 4.049, 10.79], [10.631, 9.99, 8.901], [2.718, 9.234, 8.187], [4.52, 2.954, 9.141], [2.027, 7.26, 10.344], [8.532, 5.021, 6.359], [1.835, 10.642, 0.457], [6.372, 5.125, 9.352], [8.347, 8.998, 5.468]]}}, "run_times": ["melt and quench on the learned potential PET-MAD-S 1.6 (with VASP's single points, to correct its pressure), 6 runs (99 to 102 atoms): 5,971 to 8,299 s each on 4 vCPUs (AMD EPYC).", "r²SCAN+rVV10 relaxation in VASP, 6 runs (99 to 102 atoms): 316 to 7,504 s each on 16 vCPUs (AMD EPYC, Intel Xeon).", "r²SCAN response to a field in VASP, 4 runs (99 to 102 atoms): 1,108 to 1,602 s each on 16 vCPUs (AMD EPYC, Intel Xeon).", "r²SCAN+rVV10 force constants in VASP, 4 runs (99 to 102 atoms): 705 to 1,070 s each on 16 vCPUs (AMD EPYC, Intel Xeon).", "r²SCAN+rVV10 elastic constants in VASP, 6 runs (99 to 102 atoms): 972 to 2,674 s each on 16 vCPUs (AMD EPYC, Intel Xeon).", "HSE06 levels in VASP, 4 runs (99 to 102 atoms): 209 to 508 s each on 16 vCPUs (AMD EPYC, Intel Xeon).", "r²SCAN optical spectrum in VASP, 4 runs (99 to 102 atoms): 675 to 1,033 s each on 16 vCPUs (AMD EPYC, Intel Xeon)."]}